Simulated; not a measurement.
{"material": "amorphous Si₇₇N₂₃ at 2.402 g/cm³", "family": "covalent amorphous films", "design": {"base": "Si", "second": "N", "second_percent": 23, "third": null, "third_percent": 0, "fourth": null, "fourth_percent": 0, "packing": 95}, "nominal_atomic_percent": {"N": 23.0, "Si": 77.0}, "method": "One cell of this glass, which learned potentials quenched from the melt and DFT then relaxed. One cell's values scatter about the glass's. Springs hindered gas molecules from forming while it was hot, and where there is Si they also hinder any O from bonding to C or H. The density is an input. So fast a quench leaves far more dangling bonds than a real film has, and the composition may really crystallise or unmix. VASP then calculated the cells in r²SCAN+rVV10 at one k-point, without spin. A cell counts as relaxed if no force is over 0.15 eV/Å. A learned potential proposes how the ions follow a strain or a field, and directions in which it slides are pinned. That can leave one cell's modulus a fifth too high. The moduli are Voigt's averages, an upper bound. Neighbours are counted within 0.4 Å of the sum of their covalent radii but not across four-membered rings, and their means are over the atoms other than hydrogen. The mean bond length averages each kind of bond's median, and leaves out bonds to hydrogen. The formation energy is from the elements' crystals and molecules, whose runs had their own cutoff and k-meshes, with no correction. The electrons' responses are plain r²SCAN's. The spectrum is of independent electrons on a finer mesh, with the empty bands raised by HSE06's shift. The index is at 633 nm, from ε∞ in a finite field, with that spectrum's dispersion. A defect's absorption can pull a cell's index below √ε∞.", "check_against_measurements": {"summary": "Against measurements on deposited films, at their measured densities, this method's mean error, and its root-mean-square error in a change, were: Young's modulus 15% high and 31% (9 cases, and 4 with no value); index 31% high and 76% (10 cases, and 7 with no value); dielectric constant κ 4% low and 23% (13 cases, and 1 with no value). Over amorphous materials of all sorts, they were 1% high and 2% for 50 bond lengths, and 1% high and 13% for 53 coordination numbers. The index did no better than predicting no change. No formation energy or thermal conductivity was compared.", "properties": {"Young's modulus": {"bar": "missed, with an error in a change of 31%, against a bar of 22% and 143% for predicting no change", "least_change_taken_as_resolved": "37%"}, "dielectric constant κ": {"bar": "missed, with an error in a change of 23%, against a bar of 15% and 40% for predicting no change", "least_change_taken_as_resolved": "27%"}, "mean bond length": {"bar": "missed, with an error in a change of 2.7% among films, against a bar of 2% and 22% for predicting no change", "least_change_taken_as_resolved": "4%"}, "mean coordination number": {"bar": "missed, with an error in a change of 13% (15% among films), against a bar of 10% and 69% for predicting no change", "least_change_taken_as_resolved": "17%"}}, "failed": {"refractive index": "an error in a change of 76%, against a bar of 3.5% and 18% for predicting no change"}}, "atoms_in_the_cell": {"N": 22, "Si": 75}, "density_g_per_cm3": 2.402, "youngs_modulus_gpa": 123.577, "mean_coordination": 3.711, "mean_bond_length_angstrom": 2.147, "formation_energy_ev_per_atom": -0.189, "pressure_gpa": -2.658, "static_dielectric_constant": 13.963, "refractive_index": 3.581, "bulk_modulus_gpa": 82.048, "shear_modulus_gpa": 49.471, "electronic_dielectric_constant": 11.066, "hse06_gap_between_levels_at_gamma_ev": 0.861, "failures": [], "structure_from_the_learned_potential": {"cubic_cell_side_angstrom": 11.862, "positions_angstrom": {"N": [[4.154, 2.224, 9.092], [11.402, 9.596, 8.575], [9.296, 2.08, 1.188], [4.379, 11.396, 9.913], [11.706, 7.252, 5.459], [1.949, 5.134, 5.904], [2.418, 7.197, 4.101], [8.855, 0.912, 10.495], [9.793, 4.429, 11.375], [9.998, 2.959, 8.956], [5.596, 10.251, 0.416], [11.378, 0.487, 8.985], [3.57, 4.981, 8.175], [2.606, 1.021, 4.992], [3.908, 3.046, 6.277], [4.649, 5.821, 5.587], [11.347, 2.201, 11.248], [1.868, 1.69, 7.619], [1.994, 10.994, 8.388], [4.363, 0.252, 7.149], [1.951, 1.021, 10.361], [7.481, 0.414, 1.223]], "Si": [[3.77, 2.34, 4.643], [4.589, 9.028, 7.37], [11.476, 8.463, 4.185], [4.67, 10.892, 5.875], [10.342, 8.583, 9.589], [2.463, 8.017, 7.392], [10.351, 4.514, 9.704], [9.056, 2.886, 5.34], [9.129, 9.598, 11.323], [1.922, 1.438, 1.746], [3.793, 4.9, 2.38], [0.689, 5.378, 9.748], [3.72, 1.074, 10.404], [4.522, 9.023, 1.087], [6.188, 8.639, 9.1], [10.247, 6.322, 5.877], [3.56, 4.743, 6.483], [8.353, 8.398, 8.114], [4.093, 6.568, 4.042], [1.252, 0.625, 8.846], [10.744, 4.35, 4.684], [9.018, 3.426, 7.595], [6.423, 5.66, 5.862], [9.268, 0.73, 4.518], [2.69, 11.193, 4.737], [6.027, 4.784, 10.006], [8.451, 10.705, 7.659], [10.388, 1.562, 9.914], [2.544, 5.757, 0.687], [7.288, 4.054, 4.317], [2.199, 9.574, 1.35], [3.637, 1.808, 7.488], [11.817, 7.218, 10.984], [7.857, 7.588, 0.142], [2.668, 6.297, 8.893], [10.454, 3.178, 0.574], [5.262, 3.228, 1.667], [10.818, 4.746, 2.37], [6.803, 3.6, 11.817], [8.024, 11.292, 9.981], [1.199, 2.089, 11.498], [2.206, 4.124, 11.004], [1.252, 1.673, 5.987], [5.922, 11.59, 1.568], [5.808, 10.59, 10.545], [8.055, 1.601, 0.05], [9.311, 5.833, 8.05], [0.535, 10.568, 4.408], [4.183, 1.31, 0.882], [8.169, 10.574, 5.058], [1.061, 3.832, 5.131], [3.976, 3.906, 9.486], [5.565, 8.326, 3.172], [2.233, 3.345, 3.175], [7.153, 4.756, 7.954], [10.255, 10.54, 1.508], [9.041, 0.611, 2.11], [8.084, 7.538, 5.823], [9.382, 9.212, 3.387], [3.766, 10.949, 8.344], [1.551, 6.812, 5.589], [11.288, 0.208, 5.726], [10.75, 11.099, 7.872], [1.387, 7.848, 2.792], [6.067, 10.626, 3.915], [1.688, 8.796, 11.014], [1.262, 9.484, 8.786], [0.709, 11.22, 2.144], [8.486, 5.361, 2.623], [7.786, 7.636, 2.545], [0.355, 6.354, 1.33], [5.95, 2.207, 3.668], [8.428, 5.25, 0.265], [3.547, 7.331, 11.133], [5.871, 7.023, 10.724]]}}, "structure_relaxed_by_dft": {"cubic_cell_side_angstrom": 11.862, "positions_angstrom": {"N": [[4.199, 2.223, 9.133], [11.392, 9.722, 8.548], [9.313, 2.128, 1.245], [4.406, 11.392, 9.958], [11.677, 7.277, 5.465], [1.938, 5.242, 6.101], [2.387, 7.151, 4.036], [8.941, 0.882, 10.663], [9.736, 4.382, 11.356], [9.841, 2.827, 8.952], [5.614, 10.299, 0.485], [11.466, 0.552, 9.048], [3.478, 4.874, 8.094], [2.616, 1.021, 5.011], [4.019, 2.995, 6.255], [4.688, 5.798, 5.503], [11.391, 2.249, 11.296], [1.948, 1.71, 7.629], [2.041, 11.03, 8.403], [4.416, 0.222, 7.178], [2.001, 1.072, 10.406], [7.501, 0.444, 1.26]], "Si": [[3.864, 2.286, 4.627], [4.583, 8.968, 7.433], [11.455, 8.488, 4.171], [4.695, 10.837, 5.906], [10.359, 8.674, 9.538], [2.412, 7.992, 7.448], [10.168, 4.397, 9.641], [9.089, 2.878, 5.371], [9.154, 9.563, 11.326], [1.915, 1.503, 1.799], [3.773, 4.906, 2.325], [0.51, 5.198, 9.67], [3.769, 1.083, 10.457], [4.505, 9.118, 1.199], [6.26, 8.698, 9.121], [10.169, 6.354, 5.892], [3.728, 4.682, 6.417], [8.409, 8.051, 8.26], [4.096, 6.569, 3.976], [1.32, 0.676, 8.882], [10.734, 4.399, 4.696], [8.659, 2.416, 7.685], [6.502, 5.665, 5.825], [9.282, 0.731, 4.504], [2.622, 11.181, 4.939], [6.086, 4.75, 9.85], [8.39, 11.588, 7.722], [10.425, 1.556, 10.0], [2.534, 5.821, 0.65], [7.352, 4.056, 4.301], [2.156, 9.589, 1.303], [3.72, 1.801, 7.516], [0.008, 7.201, 10.81], [7.85, 7.559, 0.105], [1.987, 5.74, 7.984], [10.466, 3.217, 0.603], [5.263, 3.261, 1.639], [10.838, 4.808, 2.36], [6.748, 3.579, 11.73], [8.056, 11.322, 10.098], [1.249, 2.167, 11.527], [2.209, 4.214, 10.937], [1.283, 1.722, 6.02], [5.952, 11.631, 1.646], [5.852, 10.631, 10.624], [8.067, 1.65, 0.112], [9.118, 5.811, 8.093], [0.482, 10.604, 4.39], [4.18, 1.321, 0.956], [8.202, 10.506, 5.01], [1.054, 3.896, 5.199], [3.995, 3.939, 9.467], [5.558, 8.349, 3.21], [2.298, 3.39, 3.273], [7.219, 4.414, 7.784], [10.247, 10.562, 1.47], [9.075, 0.634, 2.124], [8.075, 7.739, 5.886], [9.394, 9.232, 3.308], [3.804, 10.936, 8.393], [1.546, 6.961, 5.542], [11.303, 0.269, 5.74], [10.735, 11.257, 7.916], [1.327, 7.873, 2.741], [6.076, 10.603, 3.937], [1.815, 8.72, 10.92], [1.253, 9.543, 8.78], [0.697, 11.254, 2.112], [8.483, 5.365, 2.593], [7.769, 7.633, 2.501], [0.312, 6.431, 1.223], [6.032, 2.197, 3.61], [8.375, 5.203, 0.263], [3.773, 7.525, 11.501], [5.874, 6.976, 10.618]]}}, "run_times": ["melt and quenches on learned NEPs in LAMMPS, and an anneal on PET-MAD-S 1.6, 6 runs (97 to 103 atoms): 2,251 to 2,539 s each on 4 vCPUs (Intel Xeon).", "r²SCAN+rVV10 relaxation in VASP, 6 runs (97 to 103 atoms): 638 to 1,622 s each on 16 vCPUs (AMD EPYC, Intel Xeon).", "r²SCAN response to a field in VASP, with no result: 60 s on 16 vCPUs (AMD EPYC).", "r²SCAN+rVV10 elastic constants in VASP, 6 runs (97 to 103 atoms): 744 to 1,733 s each on 16 vCPUs (AMD EPYC, Intel Xeon).", "HSE06 levels in VASP, 4 runs (97 to 103 atoms): 112 to 133 s each on 16 vCPUs (AMD EPYC).", "r²SCAN optical spectrum in VASP, 4 runs (97 to 103 atoms): 366 to 695 s each on 16 vCPUs (AMD EPYC, Intel Xeon).", "r²SCAN response to a field in VASP, 3 runs (97 to 103 atoms): 2,268 to 2,997 s each on 16 vCPUs (AMD EPYC).", "r²SCAN+rVV10 force constants in VASP, 3 runs (97 to 103 atoms): 513 to 749 s each on 16 vCPUs (AMD EPYC, Intel Xeon)."]}